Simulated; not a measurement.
{"material": "amorphous SiO₂/largely crystalline HfO₂ with an oxide layer of 50% Bi and 50% Zr", "family": "dipole layers between amorphous silica and largely crystalline hafnia", "design": {"dopant": "Bi", "codopant": "Zr", "share": 50}, "added_cations_1e14_per_cm2": {"Bi": 3.63, "Zr": 3.63}, "method": "Learned potentials made this structure. NEP89 quenched the two films, and PET-MAD relaxed them, and then, with every mass set to 25 u, melted the middle of the stack at 5000 K, held it at 3200 K for 4.5 ps, cooled it to 1400 K in 9 ps and then to 100 K, and relaxed it. r²SCAN at 500 eV (PAW, Γ point, dipole correction) then relaxed it for up to 12 steps, towards 0.12 eV/Å. Atoms tagged 0 stayed where the potentials put them, and those tagged 2 moved as one body. The undoped stacks' and crystalline oxides' values were calculated beforehand in the DFT code, with the same PAW files. A threshold shift is the vacuum step of a blank, which is the same stack with a layer of HfO₂, less this stack's.", "check_against_measurements": "This method missed its check: for six elements, differences between mean shifts were 0.32 V off, where 0.25 was allowed and predicting no change gives 0.44. That supports a large change's direction, and not its size. The other quantities are unchecked. No measured shift was compared for Bi. No measured shift was compared for Zr.", "limits": "There is no silicon channel, gate metal or fixed charge, and the layer was put at the interface by hand. The potentials have no explicit long-range electrostatics. PET-MAD's energies favour large dipoles more than r²SCAN's do, so it probably exaggerates differences between layers. The slab's free faces can set its gap. The melt's height is fixed by an assumed volume for each oxide, which the added thickness mostly repeats.", "note": "This is one small glass. Its step scatters from glass to glass by 0.6 to 1.2 V, depending on the layer, so only the mean of many is a prediction. A state's shares are as the DFT code divides it among the atoms, and another division would give other shares.", "zero_of_the_shifts": "The blank only adds HfO₂ to HfO₂, which should shift nothing, yet its vacuum step lies 0.26 ± 0.05 V from that of the stack with no layer, for an unknown cause. So the zero of these shifts is unsure by about that much, and those from the blank were mostly more negative than the measured ones.", "threshold_shift_of_all_cells_V": {"mean": -0.333, "standard_error": 0.068, "cells": 127, "mean_from_the_stack_with_no_layer": -0.069}, "r2SCAN": {"vacuum_step_hafnia_less_silica_eV": -1.017, "slab_gap_eV": 3.797, "highest_filled_state_shares": {"O": 0.95, "Si": 0.0, "Hf": 0.04, "Zr": 0.0, "Bi": 0.0}, "lowest_empty_state_shares": {"O": 0.45, "Si": 0.0, "Hf": 0.14, "Zr": 0.01, "Bi": 0.4}, "threshold_shift_V": 0.269, "largest_force_left_eV_per_angstrom": 0.803, "dopants": {"Bi": {"effective_coordination_number": 4.29, "oxygen_bond_angstrom": 2.284, "share_of_its_oxygens_on_Si": 0.2, "share_of_its_oxygens_on_Hf": 0.8}, "Zr": {"effective_coordination_number": 5.45, "oxygen_bond_angstrom": 2.103, "share_of_its_oxygens_on_Si": 0.3, "share_of_its_oxygens_on_Hf": 0.6}}, "Si_O_Si_bridges": 44, "oxygens_on_one_Si": 8, "O_O_bonds": 0}, "structure_from_the_learned_potentials": {"cell_angstrom": [10.5, 10.5, 29.0], "elements": "O Si Si O Si Si O O O O O O O O Si Si O Si O O Si O Si O O O O O O O O O Si Si Si Si O Si O O O O O O O O O Si Si Si O O Si O Si Si Si O O Si O Si O O O O O O O O Si O O O O Hf O Hf Hf O O Hf O O Hf O O O O O O O O O Hf O O O O Hf Hf O Hf Hf Hf O O Hf O Hf O O Hf Hf Hf O Hf O Hf Hf O Hf O O O O O O O O O O O O Hf O O Hf O O Hf Hf O O Zr Zr Zr O O O O O Bi O O O O O Bi O Bi Zr Bi O O O", "tags": "0011110101001001111010101000011110000011100111111000010001011110000010012121122121112112222211121212122112222122222112121111111221211112222112121111111111111111111111", "positions_angstrom": [[3.792, 8.636, 7.688], [7.759, 6.128, 5.955], [9.755, 0.915, 9.328], [4.782, 8.836, 12.4], [10.332, 8.724, 8.827], [1.012, 9.863, 11.224], [2.529, 9.743, 5.758], [4.026, 5.249, 9.898], [0.84, 8.974, 7.562], [9.542, 7.353, 8.94], [9.82, 1.981, 8.09], [0.315, 0.647, 6.07], [0.504, 8.64, 10.306], [5.934, 2.507, 5.664], [5.158, 8.145, 8.429], [7.429, 0.376, 11.227], [7.769, 3.768, 11.936], [3.177, 1.197, 9.116], [1.835, 1.842, 12.572], [5.305, 6.587, 8.046], [0.427, 1.289, 13.223], [7.894, 6.068, 7.566], [3.754, 5.38, 11.506], [7.062, 10.428, 5.618], [6.542, 3.255, 9.646], [6.581, 5.103, 5.506], [7.075, 1.338, 7.816], [5.059, 8.904, 5.381], [7.426, 7.683, 5.546], [4.869, 8.327, 10.029], [2.406, 9.146, 11.766], [6.139, 0.765, 10.315], [7.418, 4.394, 10.474], [0.003, 4.905, 6.093], [1.467, 10.311, 6.843], [2.9, 5.617, 5.888], [6.392, 8.9, 7.686], [5.436, 4.038, 5.972], [3.515, 3.861, 12.048], [2.484, 6.328, 11.953], [8.633, 1.198, 10.439], [0.161, 3.307, 5.94], [8.515, 2.015, 5.767], [6.769, 5.871, 10.628], [0.358, 1.147, 14.82], [0.664, 0.638, 10.188], [2.686, 2.449, 10.025], [8.18, 2.578, 12.973], [6.09, 1.775, 9.043], [7.073, 1.446, 6.198], [10.377, 5.223, 7.692], [4.625, 1.343, 8.396], [3.629, 8.592, 6.052], [8.826, 4.795, 9.711], [6.535, 8.962, 6.047], [9.963, 1.967, 6.47], [4.356, 5.309, 8.311], [0.245, 10.27, 12.593], [9.2, 5.596, 5.372], [2.208, 3.027, 11.494], [3.49, 10.496, 10.154], [3.912, 9.267, 11.101], [9.33, 9.975, 8.697], [1.372, 5.433, 5.42], [4.016, 4.548, 5.3], [2.956, 5.472, 7.513], [5.168, 4.098, 7.587], [2.117, 0.875, 7.917], [9.755, 2.272, 12.742], [3.246, 7.139, 5.48], [9.157, 5.873, 8.545], [7.474, 9.279, 11.333], [4.39, 7.466, 23.7], [4.5, 8.868, 20.098], [0.892, 10.28, 23.655], [6.167, 4.634, 19.345], [6.167, 7.519, 17.274], [0.892, 3.66, 22.165], [4.392, 8.912, 22.178], [3.181, 9.148, 14.747], [6.144, 5.075, 21.683], [6.07, 0.906, 19.744], [0.897, 9.034, 19.984], [7.894, 3.783, 20.127], [4.391, 3.659, 22.167], [0.649, 3.674, 16.36], [0.38, 6.889, 16.892], [6.144, 10.325, 21.693], [0.891, 5.026, 23.64], [7.89, 10.279, 23.654], [7.894, 5.026, 23.64], [2.642, 5.074, 21.684], [4.691, 6.402, 19.125], [1.355, 6.945, 14.129], [2.515, 4.68, 19.556], [7.889, 2.222, 23.696], [8.121, 5.777, 15.908], [7.889, 7.466, 23.698], [4.825, 6.211, 12.409], [6.141, 6.322, 23.27], [3.33, 10.091, 16.41], [4.39, 2.22, 23.698], [0.892, 8.913, 22.18], [4.53, 6.281, 17.005], [9.062, 4.055, 15.853], [2.642, 2.545, 21.882], [9.642, 7.799, 21.888], [7.892, 8.913, 22.178], [9.64, 10.326, 21.698], [1.239, 5.546, 15.73], [6.141, 7.799, 21.887], [2.641, 10.326, 21.695], [9.641, 6.32, 23.27], [9.64, 1.078, 23.279], [2.641, 6.321, 23.27], [9.3, 9.351, 17.682], [2.677, 8.229, 19.428], [0.892, 2.222, 23.694], [9.617, 10.093, 19.478], [6.141, 1.074, 23.276], [6.334, 9.995, 18.382], [0.697, 1.625, 16.736], [10.332, 4.884, 14.355], [1.311, 10.043, 16.776], [1.826, 6.484, 19.32], [0.225, 1.22, 18.771], [3.028, 4.3, 17.698], [9.641, 2.547, 21.884], [4.396, 10.278, 23.652], [0.77, 3.746, 19.951], [4.393, 5.025, 23.64], [8.228, 1.127, 19.639], [2.699, 1.639, 16.762], [3.16, 5.901, 15.498], [6.224, 8.023, 19.194], [9.642, 5.074, 21.682], [6.14, 2.546, 21.883], [7.89, 3.661, 22.165], [2.642, 7.8, 21.888], [4.198, 1.226, 19.124], [9.39, 2.788, 19.09], [2.641, 1.076, 23.277], [3.404, 8.401, 17.574], [0.892, 7.466, 23.699], [3.417, 7.378, 13.821], [4.34, 2.561, 17.668], [6.449, 7.52, 11.769], [0.986, 4.068, 11.409], [5.024, 0.865, 16.358], [7.975, 3.015, 14.516], [7.501, 7.144, 13.313], [5.122, 7.095, 15.048], [10.342, 8.735, 15.941], [7.364, 1.19, 12.651], [9.124, 2.288, 17.076], [9.266, 4.586, 18.064], [6.27, 2.549, 18.567], [7.379, 6.318, 19.418], [7.173, 0.424, 16.55], [7.968, 8.857, 20.09], [9.514, 6.196, 19.358], [7.09, 7.319, 15.265], [0.352, 5.843, 12.403], [5.578, 4.612, 17.354], [4.374, 3.836, 20.029], [7.683, 9.214, 15.443]]}, "structure_after_r2SCAN": {"cell_angstrom": [10.5, 10.5, 29.0], "elements": "O Si Si O Si Si O O O O O O O O Si Si O Si O O Si O Si O O O O O O O O O Si Si Si Si O Si O O O O O O O O O Si Si Si O O Si O Si Si Si O O Si O Si O O O O O O O O Si O O O O Hf O Hf Hf O O Hf O O Hf O O O O O O O O O Hf O O O O Hf Hf O Hf Hf Hf O O Hf O Hf O O Hf Hf Hf O Hf O Hf Hf O Hf O O O O O O O O O O O O Hf O O Hf O O Hf Hf O O Zr Zr Zr O O O O O Bi O O O O O Bi O Bi Zr Bi O O O", "tags": "0011110101001001111010101000011110000011100111111000010001011110000010012121122121112112222211121212122112222122222112121111111221211112222112121111111111111111111111", "positions_angstrom": [[3.792, 8.636, 7.688], [7.759, 6.128, 5.955], [9.783, 0.913, 9.326], [4.935, 9.005, 12.318], [10.346, 8.71, 8.826], [1.128, 9.833, 11.164], [2.529, 9.743, 5.758], [4.026, 5.248, 9.884], [0.84, 8.974, 7.562], [9.531, 7.355, 8.961], [9.82, 1.981, 8.09], [0.315, 0.647, 6.07], [0.608, 8.61, 10.261], [5.934, 2.507, 5.664], [5.158, 8.145, 8.429], [7.466, 0.382, 11.186], [7.856, 3.738, 11.879], [3.169, 1.25, 9.094], [1.937, 1.855, 12.52], [5.305, 6.587, 8.046], [0.568, 1.241, 13.176], [7.894, 6.068, 7.566], [3.802, 5.422, 11.488], [7.062, 10.428, 5.618], [6.551, 3.241, 9.633], [6.581, 5.103, 5.506], [7.075, 1.338, 7.816], [5.059, 8.904, 5.381], [7.426, 7.683, 5.546], [4.895, 8.375, 10.002], [2.527, 9.081, 11.717], [6.139, 0.762, 10.316], [7.451, 4.37, 10.435], [0.003, 4.905, 6.093], [1.467, 10.311, 6.843], [2.9, 5.617, 5.888], [6.392, 8.9, 7.686], [5.436, 4.038, 5.972], [3.577, 3.903, 12.036], [2.539, 6.368, 11.917], [8.644, 1.236, 10.404], [0.161, 3.307, 5.94], [8.515, 2.015, 5.767], [6.77, 5.834, 10.541], [0.545, 0.988, 14.774], [0.692, 0.624, 10.177], [2.705, 2.512, 9.986], [8.285, 2.549, 12.897], [6.092, 1.771, 9.039], [7.073, 1.446, 6.198], [10.377, 5.223, 7.692], [4.625, 1.343, 8.396], [3.629, 8.592, 6.052], [8.858, 4.77, 9.687], [6.535, 8.962, 6.047], [9.963, 1.967, 6.47], [4.356, 5.309, 8.311], [0.403, 10.216, 12.56], [9.2, 5.596, 5.372], [2.261, 3.084, 11.469], [3.434, 10.556, 10.157], [4.013, 9.357, 11.05], [9.347, 9.966, 8.723], [1.372, 5.433, 5.42], [4.016, 4.548, 5.3], [2.956, 5.472, 7.513], [5.168, 4.098, 7.587], [2.117, 0.875, 7.917], [9.859, 2.184, 12.717], [3.246, 7.139, 5.48], [9.157, 5.873, 8.545], [7.563, 9.293, 11.226], [4.651, 7.876, 23.232], [4.774, 9.299, 19.608], [1.154, 10.69, 23.187], [6.435, 5.016, 18.863], [6.712, 7.856, 16.837], [1.153, 4.07, 21.697], [4.654, 9.322, 21.71], [3.205, 9.476, 14.506], [6.406, 5.485, 21.216], [6.33, 1.258, 19.224], [1.049, 9.391, 19.57], [8.155, 4.179, 19.693], [4.653, 4.069, 21.7], [0.874, 3.71, 16.218], [0.566, 6.997, 16.655], [6.405, 10.735, 21.226], [1.152, 5.436, 23.172], [8.151, 10.689, 23.187], [8.155, 5.436, 23.172], [2.904, 5.484, 21.216], [5.205, 6.732, 18.678], [1.451, 7.152, 14.067], [2.853, 5.229, 19.076], [8.151, 2.632, 23.228], [8.391, 5.862, 15.463], [8.151, 7.876, 23.231], [4.882, 6.321, 12.302], [6.402, 6.732, 22.802], [3.86, 10.527, 16.029], [4.651, 2.63, 23.23], [1.153, 9.323, 21.713], [4.917, 6.796, 16.571], [9.341, 4.16, 15.608], [2.904, 2.955, 21.415], [9.903, 8.209, 21.421], [8.153, 9.323, 21.711], [9.902, 10.736, 21.231], [1.6, 5.622, 15.637], [6.402, 8.209, 21.42], [2.902, 10.736, 21.228], [9.902, 6.73, 22.802], [9.901, 1.488, 22.812], [2.903, 6.731, 22.802], [9.896, 10.353, 17.067], [2.912, 9.005, 18.763], [1.153, 2.632, 23.227], [9.876, 10.51, 19.109], [6.402, 1.484, 22.809], [6.76, 10.366, 17.863], [0.984, 1.702, 16.663], [10.75, 4.873, 14.197], [2.017, 10.14, 17.093], [2.459, 7.123, 18.694], [0.596, 1.686, 18.686], [3.13, 4.68, 17.202], [9.902, 2.957, 21.417], [4.657, 10.688, 23.184], [1.043, 4.358, 19.496], [4.654, 5.435, 23.173], [8.469, 1.522, 19.304], [2.95, 1.915, 16.246], [3.454, 6.3, 15.21], [6.538, 8.382, 18.756], [9.904, 5.484, 21.215], [6.401, 2.956, 21.416], [8.152, 4.071, 21.698], [2.904, 8.21, 21.42], [4.464, 1.484, 18.475], [9.661, 3.161, 18.797], [2.903, 1.486, 22.81], [4.173, 8.781, 17.103], [1.153, 7.876, 23.231], [3.534, 7.672, 13.614], [4.662, 2.937, 17.087], [6.548, 7.521, 11.645], [1.044, 4.116, 11.384], [5.419, 1.35, 15.876], [8.133, 3.013, 14.431], [7.8, 7.089, 12.972], [5.469, 7.564, 14.662], [11.018, 8.988, 15.572], [7.432, 1.169, 12.626], [9.304, 2.418, 16.84], [9.458, 4.849, 17.651], [6.499, 2.938, 18.165], [7.741, 6.686, 18.989], [7.898, 0.552, 16.06], [8.296, 9.228, 19.59], [9.854, 6.496, 18.924], [7.543, 7.505, 14.936], [0.434, 5.943, 12.331], [5.758, 4.948, 16.881], [4.608, 4.247, 19.548], [8.758, 9.155, 15.043]]}, "run_times": ["melt and quench of 2 cells with the learned potential PET-MAD, 64 runs (166 atoms): 2,964 to 5,564 s each on 4 vCPUs (AMD EPYC).", "r²SCAN relaxation, 128 runs (166 atoms): 110 to 725 s each on 16 vCPUs (AMD EPYC, Intel Xeon).", "HSE06 single point, 4 runs (166 atoms): 494 to 808 s each on 16 vCPUs (AMD EPYC, Intel Xeon)."]}